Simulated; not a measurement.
{"formula": "Zr3Ni3Zn", "space_group": "Cmcm", "property": "optical response and colour of a metal", "method": {"name": "r²SCAN", "program": "dft", "known_error": "In our tests on 21 metals, its reflectance near 633 nm missed the measured one by 4 percentage points in the median, but by 19 to 28 in copper, TiN and AuAl₂, and in an earlier test by 38 in VN."}, "notes": ["The spectrum is that of independent particles, without local fields or spin–orbit coupling. The free electrons' damping isn't calculated, but taken as 0.1 eV. The transitions between bands are smeared by 0.1 eV, and their lifetimes, which would smooth peaks and dips, are left out.", "A reflectance is a flat surface's at normal incidence, and the colour is that of its mirror reflection in daylight. They and ε are means over polarisations. The film is free-standing and has that mean ε, and the sunlight is AM1.5G. The sphere is far smaller than the wavelength, and a value for a range is a mean over photon energy.", "The lowest plasmon is taken as the first energy at which ε₁ rises through zero with an ε₂ under 2, or under 5 if that zero is sharp. The strongest peak of energy loss can lie far higher. Over 8 eV ε₁ often grazes zero, so the plasmon can be many eV wide, and another zero could have counted. Its energy hasn't been tested against measurement."], "values": {"unscreened_plasma_energy_of_free_electrons_eV": 3.21, "least_unscreened_plasma_energy_over_polarisations_eV": 2.36, "polarisation_of_plasmon_and_onset": "along a", "lowest_plasmon_eV": 15.41, "interband_onset_eV": null, "reflectance_percent": {"450 nm": 53, "550 nm": 53, "633 nm": 57, "650 nm": 58}, "permittivity_at_633_nm": {"ε1": -3.8, "ε2": 19}, "interband_ε2": {"0.5 eV": 105, "0.75 eV": 57, "1 eV": 42, "1.25 eV": 34, "1.5 eV": 27, "2 eV": 19, "3 eV": 14, "5 eV": 7.2}, "plasmonic_quality_−ε1/ε2_at_633_nm": 0.2, "colour_CIELAB": {"L*": 79, "a*": 0, "b*": 1, "C*": 1}, "sunlight_absorbed_by_an_opaque_piece_percent": 38, "daylight_through_a_10_nm_film_percent": 23, "width_of_hyperbolic_range_eV": 0.0, "absorption_of_a_small_sphere_in_water_um2_per_um3": {"400 to 700 nm": 16, "700 to 1350 nm": 4.8}, "mean_interband_ε2_from_800_to_2500_nm": 49}, "structure": {"cell": {"a": 3.938, "b": 9.302, "c": 12.315}, "sites": [["Zr", "4c", 0, 0.0199, 0.25], ["Zr", "8f", 0, 0.3, 0.1053], ["Ni", "4c", 0, 0.7442, 0.25], ["Ni", "8f", 0, 0.4121, 0.5949], ["Zn", "4a", 0, 0, 0]], "relaxed_in": "r²SCAN", "starting_structure": "a calculated one from the Alexandria database"}, "ground_state": {"method": "r²SCAN", "program": "dft", "energy_above_hull_meV_per_atom": 55, "magnetic_order": "none"}, "notes_on_the_results": {"notes": ["The free electrons' plasma energy is 3.21 eV (4.5 along a, 2.4 along b and 2.4 along c). The plasmon is given for light polarised along a, where the crystal conducts best. That polarisation's ε₁ first rises through zero at 2.19 eV, but with an ε₂ of 13 that is too damped to count as a plasmon. The lowest zero that is sharp, or has little loss, is the plasmon at 15.41 eV.", "For light polarised along a, the ε₂ of the transitions between bands is already over 1 at 0.3 eV, the lowest energy that is looked at, so no onset is given. A clear window, in which it stays under 1 just above the plasmon, is looked for only where the plasmon lies under 5 eV.", "At 633 nm, depending on the polarisation, it reflects 54% along a, 57% along b and 60% along c, a contrast of 6 points.", "The absorption of a small sphere of it in water has no strong, clear peak between 0.5 and 5 eV, but rises to 73 μm² per μm³ by 5 eV. The sphere's plasmon needs ε₁ near −3.5 and a small ε₂.", "From 3.13 eV to 3.74 eV, ε₁ is negative for one polarisation and positive for another, and that is the widest of several such stretches. But to count as hyperbolic it has to be larger in size than ε₂ in both, and no such range is 0.05 eV wide. Within that stretch it comes nearest at 3.60 eV, where ε is 1.1 + 12i along a, −3.4 + 13i along b and −2.3 + 12i along c."]}, "run_times": {"this_property": ["r²SCAN single point with independent-particle optics (14 atoms, 288 k-points, 144-point k-mesh for the optics, 233 bands, k·p interpolation between the k-points): 4.2 min on 4 vCPUs (Intel Xeon)."]}}